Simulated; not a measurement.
{"formula": "NaAgTe2Se4", "space_group": "I-42m", "property": "band gap", "method": {"name": "HSE06, without phonons or spin–orbit coupling, but for the values that name the coupling", "program": "dft", "known_error": "In our tests HSE06 closed several narrow gaps, of up to 0.3 eV, and an optical one of 0.75 eV. A zero can also be false where the real crystal has a lower symmetry."}, "notes": ["The calculation keeps the crystal's symmetry, so it could miss a gap that needs orbitals or charges to order, or atoms to pair."], "structure": {"cell": {"a": 7.147, "c": 8.64}, "sites": [["Na", "2a", 0, 0, 0], ["Ag", "2b", 0, 0, 0.5], ["Te", "4d", 0, 0.5, 0.25], ["Se", "8i", 0.2347, 0.2347, 0.3628]], "relaxed_in": "r²SCAN+rVV10", "starting_structure": "a calculated one from the Alexandria database"}, "values": {"band_gap_eV": 0.0, "band_gap_with_spin_orbit_eV": 0.0}, "ground_state": {"method": "r²SCAN+rVV10", "program": "dft", "energy_above_hull_meV_per_atom": 88, "band_gap_eV": 0.0, "band_gap_with_spin_orbit_eV": 0.0, "magnetic_order": "none"}, "notes_on_the_results": {"notes": ["When HSE06 is made self-consistent with spin–orbit coupling, there is still no gap."]}, "run_times": {"this_property": ["HSE06 single point with band energies (8 atoms, 4×4×4 k-mesh, bands at 3 k-points): 46 s on 16 vCPUs (Intel Xeon).", "HSE06 single point (8 atoms, 4×4×4 k-mesh): 23 s on 16 vCPUs (Intel Xeon).", "r²SCAN+SOC single point with band energies (8 atoms, 5×5×5 k-mesh, with a search for the band edges over many further k-points): 72 s on 16 vCPUs (Intel Xeon).", "HSE06+SOC single point with band energies (8 atoms, 4×4×4 k-mesh, bands at 3 k-points): 3.7 min on 32 vCPUs (Intel Xeon).", "r²SCAN single point, 2 runs (8 atoms): 10 s (75 k-points) and 27 s (384 k-points) on 4 vCPUs (Intel Xeon).", "r²SCAN single point with band energies (8 atoms, 192 k-points, bands at 106 k-points): 44 s on 4 vCPUs (Intel Xeon).", "Together these used 2.7 vCPU-hours."]}}